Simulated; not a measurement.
{"formula": "CuAsSe", "space_group": "P-3m1", "property": "Bader charges", "method": {"name": "r²SCAN, with Bader's analysis of the density", "program": "our DFT code", "known_error": "In our tests on over 100 crystals, our DFT code's and VASP's mean charges of an element differed by 0.01 e in the median, and by about 0.3 e at most, in perchlorates, where our DFT code's match a calculation with all the electrons."}, "notes": ["A Bader charge is not an oxidation state: in a salt it's usually smaller, and in an alloy it also counts how the atoms share the space.", "Our own script averages the atoms' charges, and gives any maximum of the density on a bond between two like atoms of a non-metal or metalloid to those atoms.", "Electrons between the atoms, as in an electride, count as an atom's unless the density has a maximum there."], "caution": "The crystal's structure or ground state is in some doubt; see the notes after the results.", "structure": {"cell": {"a": 3.918, "c": 9.691}, "sites": [["Cu", "2d", "1/3", "2/3", 0.1957], ["As", "2d", "1/3", "2/3", 0.4381], ["Se", "2c", 0, 0, 0.1278]], "relaxed_in": "r²SCAN", "starting_structure": "a calculated one from the Alexandria database"}, "values": {"mean_charges_e": {"Cu": 0.38, "As": -0.02, "Se": -0.37}, "mean_basin_volumes_Å3": {"Cu": 14.8, "As": 24.2, "Se": 25.4}}, "ground_state": {"method": "r²SCAN", "program": "our DFT code", "energy_above_hull_meV_per_atom": 65, "magnetic_order": "none"}, "notes_on_the_results": {"notes": ["The remaining notes are on the crystal's structure and ground state.", "The crystal lies 65 meV per atom above another structure of this formula, one from the Materials Project in space group Pnma.", "Another structure of this formula, a measured one (COD 1528199) in space group Pbcn, lies 61 meV per atom below the crystal."]}, "run_times": {"this_property": ["Our DFT code, r²SCAN single point with Bader charges (6 atoms, 845 k-points): 20 s on 4 vCPUs (AMD EPYC)."]}}